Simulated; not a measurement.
{"material": "amorphous Si₅₀La₃₁Zr₁₉ oxynitride with 39% N", "family": "silicate glasses and oxynitrides", "design": {"base": "Si", "second": "Zr", "second_percent": 19, "third": "La", "third_percent": 31, "fourth": null, "fourth_percent": 0, "nitrogen": 39}, "nominal_atomic_percent": {"La": 12.19, "N": 23.67, "O": 37.02, "Si": 19.65, "Zr": 7.47}, "method": "The learned potential PET-MAD-S 1.6 cooled 6 melts of about 100 atoms (starting temperature 3700 to 4200 K) at 81 to 93 K/ps, with its pressure corrected to DFT's, to 45% of their starting temperature, and then to 300 K in a few ps. r²SCAN+rVV10 then relaxed each glass's atoms and volume at 0 K. Springs kept the hot anions from pairing. So fast a quench leaves more disorder than a real glass has, and the composition may really crystallise or unmix. VASP then calculated the cells in r²SCAN+rVV10 at one k-point, without spin. A learned potential proposes how the ions follow a strain or a field, and directions in which it slides are pinned. That can leave one cell's modulus a fifth too high. The moduli are Voigt's averages, an upper bound. Neighbours are counted within 1.32 times the cation's usual distance to its three nearest anions, and their means are over the cations. The mean bond length averages each kind of bond's median. The formation energy is from the elements' crystals and molecules, with no correction. The electrons' responses are plain r²SCAN's. The spectrum is of independent electrons on a finer mesh, with the empty bands raised by HSE06's shift. Tauc's line is fitted where α is 30,000 to 200,000 per cm, and no gap is given where it ends well below the cells' lowest transitions. The index is at 633 nm, from ε∞ in a finite field, with that spectrum's dispersion.", "check_against_measurements": {"summary": "Against measurements on dense films and bulk glasses of oxides and oxynitrides, this method's mean error, and its root-mean-square error in a change, were: density 1% low and 5% (45 cases); Young's modulus 18% low and 21% (29 cases); index 1% high and 3% (34 cases); dielectric constant κ 3% low and 37% (76 cases); Tauc gap 13% low and 23% (31 cases, and 1 with no value). Over amorphous materials of all sorts, they were 1% high and 2% for 50 bond lengths, and 1% high and 13% for 53 coordination numbers. No formation energy or thermal conductivity was compared.", "properties": {"density": {"bar": "met", "least_change_taken_as_resolved": "12%"}, "Young's modulus": {"bar": "missed, with an error in a change of 21% (23% among films), against a bar of 11% and 64% for predicting no change", "least_change_taken_as_resolved": "26%"}, "refractive index": {"bar": "missed, with an error in a change of 4.1% among films, against a bar of 3.5% and 19% for predicting no change", "least_change_taken_as_resolved": "7%"}, "dielectric constant κ": {"bar": "missed, with an error in a change of 37% (45% among films), against a bar of 15% and 90% for predicting no change", "least_change_taken_as_resolved": "57%"}, "Tauc gap": {"bar": "missed, with an error in a change of 23%, against a bar of 9% and 39% for predicting no change", "least_change_taken_as_resolved": "26%"}, "mean bond length": {"bar": "missed, with an error in a change of 2.7% among films, against a bar of 2% and 22% for predicting no change", "least_change_taken_as_resolved": "4%"}, "mean coordination number": {"bar": "missed, with an error in a change of 13% (15% among films), against a bar of 10% and 69% for predicting no change", "least_change_taken_as_resolved": "17%"}}}, "known_limit": "In the comparison with measurements, five of nine films with much La or Zr had a calculated κ of 1.6 to 1.8 times the measured one, though two of LaLuO₃ had a third too little. So a rise in κ that comes from adding either may not be real.", "density_g_per_cm3": {"mean": 4.633, "standard_error": 0.038, "cells": 6}, "youngs_modulus_gpa": {"mean": 101.62, "standard_error": 3.993, "cells": 6}, "refractive_index": {"mean": 2.051, "standard_error": 0.01, "cells": 4}, "static_dielectric_constant": {"mean": 15.505, "standard_error": 0.609, "cells": 4}, "tauc_gap_ev": {"mean": 3.955, "standard_error": 0.12, "cells": 4}, "mean_coordination": {"mean": 5.295, "standard_error": 0.074, "cells": 6}, "mean_bond_length_angstrom": {"mean": 2.138, "standard_error": 0.011, "cells": 6}, "formation_energy_ev_per_atom": {"mean": -2.569, "standard_error": 0.009, "cells": 6}, "neighbours": {"La": {"N": {"number": 2.11, "median_distance_angstrom": 2.631}, "O": {"number": 4.945, "median_distance_angstrom": 2.512}}, "N": {"La": {"number": 1.077, "median_distance_angstrom": 2.631}, "Si": {"number": 1.699, "median_distance_angstrom": 1.711}, "Zr": {"number": 0.909, "median_distance_angstrom": 2.16}}, "O": {"La": {"number": 1.619, "median_distance_angstrom": 2.512}, "Si": {"number": 1.054, "median_distance_angstrom": 1.655}, "Zr": {"number": 0.592, "median_distance_angstrom": 2.162}}, "Si": {"N": {"number": 2.042, "median_distance_angstrom": 1.711}, "O": {"number": 1.975, "median_distance_angstrom": 1.655}}, "Zr": {"N": {"number": 2.889, "median_distance_angstrom": 2.16}, "O": {"number": 2.933, "median_distance_angstrom": 2.162}}}, "spectrum": {"note": "Near and below the gap it includes the defect states that so fast a quench leaves.", "photon_energy_ev": [3.0, 3.5, 4.0, 4.5, 5.0, 5.5, 6.0, 6.5, 7.0], "epsilon_2": [0.0, 0.0, 0.067, 0.38, 1.149, 1.916, 2.436, 2.873, 3.288]}, "notes_on_the_results": {"remarks": ["HSE06's highest filled and lowest empty levels at Γ, which may be a defect's, lie 3.77, 3.59, 3.59, 3.87 eV apart in the cells. It puts the six levels on each side of the gap 0.96 eV further apart, on average, than r²SCAN does.", "Tauc's line is fitted to the cells' mean r²SCAN spectrum of independent electrons, raised by that much, where α is 30,000 to 200,000 cm⁻¹. α first reaches 10,000 cm⁻¹ at 4.20 eV and 100,000 cm⁻¹ at 4.95 eV.", "The cells' own indices are 2.079, 2.044, 2.037, 2.044, and those cells' mean density is 4.590 g/cm³."]}, "run_times": ["melt and quench on the learned potential PET-MAD-S 1.6 (with VASP's single points, to correct its pressure), 6 runs (99 to 102 atoms): 6,802 to 8,093 s each on 4 vCPUs (AMD EPYC).", "r²SCAN+rVV10 relaxation in VASP, 6 runs (99 to 102 atoms): 536 to 2,430 s each on 16 vCPUs (AMD EPYC, Intel Xeon).", "r²SCAN response to a field in VASP, 4 runs (99 to 102 atoms): 3,069 to 4,189 s each on 16 vCPUs (AMD EPYC).", "r²SCAN+rVV10 force constants in VASP, 4 runs (99 to 102 atoms): 685 to 1,166 s each on 16 vCPUs (AMD EPYC).", "r²SCAN+rVV10 elastic constants in VASP, 6 runs (99 to 102 atoms): 1,191 to 1,604 s each on 16 vCPUs (AMD EPYC).", "HSE06 levels in VASP, 4 runs (99 to 102 atoms): 311 to 809 s each on 16 vCPUs (AMD EPYC).", "r²SCAN optical spectrum in VASP, 4 runs (99 to 102 atoms): 1,059 to 1,163 s each on 16 vCPUs (AMD EPYC)."]}